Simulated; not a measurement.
{"formula": "LiSi2B", "space_group": "P4_2/nmc", "property": "band gap under pressure", "method": {"name": "r²SCAN, from cells of slightly less and more volume with the shape and atoms relaxed, at 0 K", "program": "dft", "known_error": "In our tests of r²SCAN on nine mostly stiff crystals without moments, the gap's dE/d ln V was on average 1.0 eV from the measured one and its dE/dP 7 meV per GPa, though a soft crystal's error per GPa can be many times that."}, "notes": ["The remaining notes are on the crystal's structure and ground state.", "The gap in r²SCAN is typically 20 to 30% too narrow, by our tests."], "caution": "Some of these results are doubtful; see the notes after them.", "structure": {"origin_choice": 2, "cell": {"a": 6.821, "c": 8.825}, "sites": [["Li", "8g", 0.25, 0.5037, 0.077], ["Si", "8g", 0.25, 0.0692, 0.3639], ["Si", "8g", 0.25, 0.5668, 0.6203], ["B", "8f", 0.5083, 0.4917, 0.25]], "relaxed_in": "r²SCAN", "starting_structure": "a calculated one from the Materials Project"}, "values": {"gap_slope_with_pressure_meV_per_GPa": -3.5, "gap_slope_with_log_volume_eV": 0.38, "least_direct_gap_slope_with_log_volume_eV": -0.69, "hydrostatic_bulk_modulus_GPa": 109}, "ground_state": {"method": "r²SCAN", "program": "dft", "energy_above_hull_meV_per_atom": 5, "band_gap_eV": 1.3, "magnetic_order": "none"}, "notes_on_the_results": {"notes": ["With 2% less and more volume (steps of 0.02 in ln V), and the shape and atoms relaxed, the pressure changes by +2.26 and −2.09 GPa, which is a bulk modulus of 109 GPa. Each 1% of volume changes a by 0.33% and c by 0.34%.", "The r²SCAN gap changes by −8 meV when squeezed and by +7 meV when stretched, so dE/d ln V is 0.38 eV and dE/dP is −3.5 meV per GPa.", "The least direct gap changes by +13 meV when squeezed and by −15 meV when stretched, so its dE/d ln V is −0.69 eV and its dE/dP is 6.4 meV per GPa.", "A slope of under 1 eV in the volume is within the method's error, so even its sign is unsure."]}, "run_times": {"this_property": ["r²SCAN relaxation in a fixed cell, 5 runs (32 atoms, 96 k-points): from 9 s (2 steps) to 17 s (5 steps) on 16 vCPUs (AMD EPYC), summing to 58 s.", "r²SCAN single point with band energies, 3 runs (32 atoms, 36 k-points, bands at 32 k-points): 9 to 11 s each on 16 vCPUs (AMD EPYC), summing to 29 s.", "Together these used 23 vCPU-minutes."]}}